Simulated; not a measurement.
{"formula": "LaVN3", "space_group": "P1", "property": "band gap", "method": {"name": "HSE06, without phonons or spin–orbit coupling, but for the values that name the coupling", "program": "dft", "known_error": "In our tests on 150 semiconductors to which it gave 1 to 4 eV, HSE06 missed the measured gap by 0.3 eV on average, and was up to about 1 eV too narrow in ionic ones."}, "notes": ["HSE06's band edges were sought on its k-mesh, at points where the ground state's bands lie at or near their edges, and where its own levels pointed to a narrower gap. So a place that symmetry doesn't fix is usually taken from those bands, and is only rough.", "Coordinates of k are in the reciprocal axes of the conventional cell."], "caution": "The crystal's structure or ground state is in some doubt; see the notes after the results.", "structure": {"cell": {"a": 3.886, "b": 5.56, "c": 7.179, "alpha": 69.41, "beta": 84.16, "gamma": 89.3}, "sites": [["La", "1a", 0, 0, 0], ["La", "1a", 0.3984, 0.6735, 0.5982], ["V", "1a", 0.5015, 0.4671, 0.0692], ["V", "1a", 0.8787, 0.1902, 0.4084], ["N", "1a", 0.1456, 0.2172, 0.6044], ["N", "1a", 0.4471, 0.2218, 0.495], ["N", "1a", 0.5132, 0.7759, 0.9066], ["N", "1a", 0.5174, 0.3007, 0.9111], ["N", "1a", 0.9206, 0.8749, 0.3935], ["N", "1a", 0.9738, 0.4281, 0.1539]], "relaxed_in": "r²SCAN", "starting_structure": "a calculated one from the Alexandria database"}, "values": {"band_gap_eV": 2.04, "gap_type": "indirect", "valence_top_at": "near k = (0.26, 0.41, 0.36)", "conduction_bottom_at": "zone-boundary point k = (0.5, −0.5, 0)", "least_direct_gap_eV": 2.24, "least_direct_gap_at": "zone-boundary point k = (0.5, −0.5, 0)", "band_gap_with_spin_orbit_eV": 2.03}, "ground_state": {"method": "r²SCAN", "program": "dft", "energy_above_hull_meV_per_atom": 80, "band_gap_eV": 1.47, "magnetic_order": "none"}, "notes_on_the_results": {"notes": ["The gap with spin–orbit coupling is HSE06's, less the 0.01 eV that the coupling takes from the gap in r²SCAN on this structure.", "The remaining notes are on the crystal's structure and ground state.", "Another structure of this formula, one from the Materials Project in space group P1 too but with its atoms arranged differently, lies 28 meV per atom below the crystal."]}, "run_times": {"this_property": ["HSE06 single point with band energies (10 atoms, 120 k-points, bands at 8 k-points): 35 s on 16 vCPUs (AMD EPYC).", "r²SCAN+SOC single point with band energies (10 atoms, 60 k-points, with a search for the band edges over many further k-points): 29 s on 16 vCPUs (AMD EPYC).", "Together these used 17 vCPU-minutes.", "Of these, the runs added for a study of the band edges with spin–orbit coupling (methods run: r²SCAN+SOC) used 7.7 vCPU-minutes.", "A calculation may also rest on runs that weren't added for it."]}}